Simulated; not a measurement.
{"series": "on β-Si₃N₄(0001) with 6.0 NH₂ and 6.0 NH per nm²: a precursor of Zr binds at N–H and loses NMe₂ as HNMe₂", "what_changes": "the rest of the precursor", "about": "These values are gathered from the members' own records, and the series may have further members that aren't given here. A pair of members is compared in the methods that have both. The methods disagree on it if two put it in opposite orders, each by more than any stated margin, and it's otherwise too close to tell if one is within that margin. Signs are counted likewise. A percentage is null where the mean size is within the margin. Agreement between methods doesn't show that they're right.", "quantities": [{"quantity": "the barrier from the lowest earlier minimum on the surface to the saddle, in eV", "methods_and_checks": ["Plane-wave PAW DFT on slabs in the DFT code, with no zero-point terms. A learned potential proposed the structures, r²SCAN+rVV10 converged them, and any other method is a single point on those. This sort of step missed our check against measurements. Against 4 measured apparent activation energies, of silanes with silica's OH and of water with Al–CH₃, with zero-point terms added, r²SCAN+rVV10 was off by 0.27 eV on average (31% of their mean size), and too low in 2. On the same structures the error was 0.26 eV (30%) in HSE06-D3(BJ), 0.28 eV (33%) in rev-vdW-DF2, 0.48 eV (56%) in RPBE. Of 5 differences over 0.3 eV between those cases, r²SCAN+rVV10 had the right sign in 3, and was off by 0.45 eV (55%) on average. One reference was measured in supercritical CO₂, and one is our slope through two measured rates. No barrier of a metal precursor, or on a nitride, was checked. As a rough test of energies, one molecule's ligand exchanges in r²SCAN+rVV10 released this share of a whole cycle's measured heat, which includes the film's condensation: 72% for Al₂O₃. RPBE has no dispersion term, so can put a state that dispersion binds, as it does a large adsorbed molecule, far too high. The methods' agreement is therefore also counted without it."], "members": [{"member": "Zr(NMe₂)₄", "r²SCAN+rVV10": 0.69, "HSE06-D3(BJ)": 0.7, "rev-vdW-DF2": 0.74, "RPBE": 1.28, "ωB97M-V": 0.81}, {"member": "ZrCp(NMe₂)₃", "note": "Its own record lists a doubt.", "r²SCAN+rVV10": 1.08, "HSE06-D3(BJ)": 1.1, "rev-vdW-DF2": 1.17, "RPBE": 1.95, "ωB97M-V": 1.12}], "agreement": {"margin": 0.03, "all methods but RPBE": {"on_each_member's_sign": {"agree": 2, "disagree": 0}, "on_each_pair's_order": {"agree": 1, "disagree": 0}}, "all methods": {"on_each_member's_sign": {"agree": 2, "disagree": 0}, "on_each_pair's_order": {"agree": 1, "disagree": 0}}, "HSE06-D3(BJ) against r²SCAN+rVV10": {"on_each_member's_sign": {"agree": 2, "disagree": 0}, "on_each_pair's_order": {"agree": 1, "disagree": 0}, "mean_difference": 0.015, "mean_absolute_difference_as_percent_of_the_mean_size": 1.7, "mean_absolute_difference_in_changes_between_members_as_percent_of_their_mean_size": 2.6}, "rev-vdW-DF2 against r²SCAN+rVV10": {"on_each_member's_sign": {"agree": 2, "disagree": 0}, "on_each_pair's_order": {"agree": 1, "disagree": 0}, "mean_difference": 0.07, "mean_absolute_difference_as_percent_of_the_mean_size": 7.9, "mean_absolute_difference_in_changes_between_members_as_percent_of_their_mean_size": 10.3}, "ωB97M-V against r²SCAN+rVV10": {"on_each_member's_sign": {"agree": 2, "disagree": 0}, "on_each_pair's_order": {"agree": 1, "disagree": 0}, "mean_difference": 0.08, "mean_absolute_difference_as_percent_of_the_mean_size": 9.0, "mean_absolute_difference_in_changes_between_members_as_percent_of_their_mean_size": 20.5}, "RPBE against r²SCAN+rVV10": {"on_each_member's_sign": {"agree": 2, "disagree": 0}, "on_each_pair's_order": {"agree": 1, "disagree": 0}, "mean_difference": 0.73, "mean_absolute_difference_as_percent_of_the_mean_size": 82.5, "mean_absolute_difference_in_changes_between_members_as_percent_of_their_mean_size": 71.8}}}, {"quantity": "the largest rise on the whole way from the reactants to the products, any desorption included, in eV", "methods_and_checks": ["Plane-wave PAW DFT on slabs in the DFT code, with no zero-point terms. A learned potential proposed the structures, r²SCAN+rVV10 converged them, and any other method is a single point on those. This sort of step missed our check against measurements. Against 4 measured apparent activation energies, of silanes with silica's OH and of water with Al–CH₃, with zero-point terms added, r²SCAN+rVV10 was off by 0.27 eV on average (31% of their mean size), and too low in 2. On the same structures the error was 0.26 eV (30%) in HSE06-D3(BJ), 0.28 eV (33%) in rev-vdW-DF2, 0.48 eV (56%) in RPBE. Of 5 differences over 0.3 eV between those cases, r²SCAN+rVV10 had the right sign in 3, and was off by 0.45 eV (55%) on average. One reference was measured in supercritical CO₂, and one is our slope through two measured rates. No barrier of a metal precursor, or on a nitride, was checked. As a rough test of energies, one molecule's ligand exchanges in r²SCAN+rVV10 released this share of a whole cycle's measured heat, which includes the film's condensation: 72% for Al₂O₃. RPBE has no dispersion term, so can put a state that dispersion binds, as it does a large adsorbed molecule, far too high. The methods' agreement is therefore also counted without it."], "members": [{"member": "Zr(NMe₂)₄", "r²SCAN+rVV10": 0.69, "HSE06-D3(BJ)": 0.7, "rev-vdW-DF2": 0.74, "RPBE": 1.84, "ωB97M-V": 0.81}, {"member": "ZrCp(NMe₂)₃", "note": "Its own record lists a doubt.", "r²SCAN+rVV10": 1.08, "HSE06-D3(BJ)": 1.1, "rev-vdW-DF2": 1.17, "RPBE": 2.45, "ωB97M-V": 1.12}], "agreement": {"margin": 0.03, "all methods but RPBE": {"on_each_member's_sign": {"agree": 2, "disagree": 0}, "on_each_pair's_order": {"agree": 1, "disagree": 0}}, "all methods": {"on_each_member's_sign": {"agree": 2, "disagree": 0}, "on_each_pair's_order": {"agree": 1, "disagree": 0}}, "HSE06-D3(BJ) against r²SCAN+rVV10": {"on_each_member's_sign": {"agree": 2, "disagree": 0}, "on_each_pair's_order": {"agree": 1, "disagree": 0}, "mean_difference": 0.015, "mean_absolute_difference_as_percent_of_the_mean_size": 1.7, "mean_absolute_difference_in_changes_between_members_as_percent_of_their_mean_size": 2.6}, "rev-vdW-DF2 against r²SCAN+rVV10": {"on_each_member's_sign": {"agree": 2, "disagree": 0}, "on_each_pair's_order": {"agree": 1, "disagree": 0}, "mean_difference": 0.07, "mean_absolute_difference_as_percent_of_the_mean_size": 7.9, "mean_absolute_difference_in_changes_between_members_as_percent_of_their_mean_size": 10.3}, "ωB97M-V against r²SCAN+rVV10": {"on_each_member's_sign": {"agree": 2, "disagree": 0}, "on_each_pair's_order": {"agree": 1, "disagree": 0}, "mean_difference": 0.08, "mean_absolute_difference_as_percent_of_the_mean_size": 9.0, "mean_absolute_difference_in_changes_between_members_as_percent_of_their_mean_size": 20.5}, "RPBE against r²SCAN+rVV10": {"on_each_member's_sign": {"agree": 2, "disagree": 0}, "on_each_pair's_order": {"agree": 1, "disagree": 0}, "mean_difference": 1.26, "mean_absolute_difference_as_percent_of_the_mean_size": 142.4, "mean_absolute_difference_in_changes_between_members_as_percent_of_their_mean_size": 56.4}}}, {"quantity": "the saddle's energy from the gas, in eV", "methods_and_checks": ["Plane-wave PAW DFT on slabs in the DFT code, with no zero-point terms. A learned potential proposed the structures, r²SCAN+rVV10 converged them, and any other method is a single point on those. This sort of step missed our check against measurements. Against 4 measured apparent activation energies, of silanes with silica's OH and of water with Al–CH₃, with zero-point terms added, r²SCAN+rVV10 was off by 0.27 eV on average (31% of their mean size), and too low in 2. On the same structures the error was 0.26 eV (30%) in HSE06-D3(BJ), 0.28 eV (33%) in rev-vdW-DF2, 0.48 eV (56%) in RPBE. Of 5 differences over 0.3 eV between those cases, r²SCAN+rVV10 had the right sign in 3, and was off by 0.45 eV (55%) on average. One reference was measured in supercritical CO₂, and one is our slope through two measured rates. No barrier of a metal precursor, or on a nitride, was checked. As a rough test of energies, one molecule's ligand exchanges in r²SCAN+rVV10 released this share of a whole cycle's measured heat, which includes the film's condensation: 72% for Al₂O₃. RPBE has no dispersion term, so can put a state that dispersion binds, as it does a large adsorbed molecule, far too high. The methods' agreement is therefore also counted without it."], "members": [{"member": "Zr(NMe₂)₄", "r²SCAN+rVV10": -0.24, "HSE06-D3(BJ)": -0.27, "rev-vdW-DF2": -0.04, "RPBE": 1.84, "ωB97M-V": -0.17}, {"member": "ZrCp(NMe₂)₃", "note": "Its own record lists a doubt.", "r²SCAN+rVV10": 0.15, "HSE06-D3(BJ)": 0.14, "rev-vdW-DF2": 0.38, "RPBE": 2.45, "ωB97M-V": 0.16}], "agreement": {"margin": 0.03, "all methods but RPBE": {"on_each_member's_sign": {"agree": 2, "disagree": 0}, "on_each_pair's_order": {"agree": 1, "disagree": 0}}, "all methods": {"on_each_member's_sign": {"agree": 1, "disagree": 1}, "on_each_pair's_order": {"agree": 1, "disagree": 0}}, "HSE06-D3(BJ) against r²SCAN+rVV10": {"on_each_member's_sign": {"agree": 2, "disagree": 0}, "on_each_pair's_order": {"agree": 1, "disagree": 0}, "mean_difference": -0.02, "mean_absolute_difference_as_percent_of_the_mean_size": 10.3, "mean_absolute_difference_in_changes_between_members_as_percent_of_their_mean_size": 5.1}, "rev-vdW-DF2 against r²SCAN+rVV10": {"on_each_member's_sign": {"agree": 2, "disagree": 0}, "on_each_pair's_order": {"agree": 1, "disagree": 0}, "mean_difference": 0.215, "mean_absolute_difference_as_percent_of_the_mean_size": 110.3, "mean_absolute_difference_in_changes_between_members_as_percent_of_their_mean_size": 7.7}, "ωB97M-V against r²SCAN+rVV10": {"on_each_member's_sign": {"agree": 2, "disagree": 0}, "on_each_pair's_order": {"agree": 1, "disagree": 0}, "mean_difference": 0.04, "mean_absolute_difference_as_percent_of_the_mean_size": 20.5, "mean_absolute_difference_in_changes_between_members_as_percent_of_their_mean_size": 15.4}, "RPBE against r²SCAN+rVV10": {"on_each_member's_sign": {"agree": 1, "disagree": 1}, "on_each_pair's_order": {"agree": 1, "disagree": 0}, "mean_difference": 2.19, "mean_absolute_difference_as_percent_of_the_mean_size": 1123.1, "mean_absolute_difference_in_changes_between_members_as_percent_of_their_mean_size": 56.4}}}, {"quantity": "the adsorption energy, in eV", "methods_and_checks": ["Plane-wave PAW DFT on slabs in the DFT code, with no zero-point terms. A learned potential proposed the structures, r²SCAN+rVV10 converged them, and any other method is a single point on those. This sort of step missed our check against measurements. Against 4 measured apparent activation energies, of silanes with silica's OH and of water with Al–CH₃, with zero-point terms added, r²SCAN+rVV10 was off by 0.27 eV on average (31% of their mean size), and too low in 2. On the same structures the error was 0.26 eV (30%) in HSE06-D3(BJ), 0.28 eV (33%) in rev-vdW-DF2, 0.48 eV (56%) in RPBE. Of 5 differences over 0.3 eV between those cases, r²SCAN+rVV10 had the right sign in 3, and was off by 0.45 eV (55%) on average. One reference was measured in supercritical CO₂, and one is our slope through two measured rates. No barrier of a metal precursor, or on a nitride, was checked. As a rough test of energies, one molecule's ligand exchanges in r²SCAN+rVV10 released this share of a whole cycle's measured heat, which includes the film's condensation: 72% for Al₂O₃. RPBE has no dispersion term, so can put a state that dispersion binds, as it does a large adsorbed molecule, far too high. The methods' agreement is therefore also counted without it."], "members": [{"member": "Zr(NMe₂)₄", "r²SCAN+rVV10": -0.94, "HSE06-D3(BJ)": -0.98, "rev-vdW-DF2": -0.78, "RPBE": 0.56, "ωB97M-V": -0.98}, {"member": "ZrCp(NMe₂)₃", "note": "Its own record lists a doubt.", "r²SCAN+rVV10": -0.93, "HSE06-D3(BJ)": -0.97, "rev-vdW-DF2": -0.79, "RPBE": 0.51, "ωB97M-V": -0.96}], "agreement": {"margin": 0.03, "all methods but RPBE": {"on_each_member's_sign": {"agree": 2, "disagree": 0}, "on_each_pair's_order": {"agree": 0, "disagree": 0, "too_close_to_tell": 1}}, "all methods": {"on_each_member's_sign": {"agree": 0, "disagree": 2}, "on_each_pair's_order": {"agree": 0, "disagree": 0, "too_close_to_tell": 1}}, "HSE06-D3(BJ) against r²SCAN+rVV10": {"on_each_member's_sign": {"agree": 2, "disagree": 0}, "on_each_pair's_order": {"agree": 0, "disagree": 0, "too_close_to_tell": 1}, "mean_difference": -0.04, "mean_absolute_difference_as_percent_of_the_mean_size": 4.3, "mean_absolute_difference_in_changes_between_members_as_percent_of_their_mean_size": null}, "rev-vdW-DF2 against r²SCAN+rVV10": {"on_each_member's_sign": {"agree": 2, "disagree": 0}, "on_each_pair's_order": {"agree": 0, "disagree": 0, "too_close_to_tell": 1}, "mean_difference": 0.15, "mean_absolute_difference_as_percent_of_the_mean_size": 16.0, "mean_absolute_difference_in_changes_between_members_as_percent_of_their_mean_size": null}, "ωB97M-V against r²SCAN+rVV10": {"on_each_member's_sign": {"agree": 2, "disagree": 0}, "on_each_pair's_order": {"agree": 0, "disagree": 0, "too_close_to_tell": 1}, "mean_difference": -0.035, "mean_absolute_difference_as_percent_of_the_mean_size": 3.7, "mean_absolute_difference_in_changes_between_members_as_percent_of_their_mean_size": null}, "RPBE against r²SCAN+rVV10": {"on_each_member's_sign": {"agree": 0, "disagree": 2}, "on_each_pair's_order": {"agree": 0, "disagree": 0, "too_close_to_tell": 1}, "mean_difference": 1.47, "mean_absolute_difference_as_percent_of_the_mean_size": 157.2, "mean_absolute_difference_in_changes_between_members_as_percent_of_their_mean_size": null}}}, {"quantity": "the reaction energy, in eV", "methods_and_checks": ["Plane-wave PAW DFT on slabs in the DFT code, with no zero-point terms. A learned potential proposed the structures, r²SCAN+rVV10 converged them, and any other method is a single point on those. This sort of step missed our check against measurements. Against 4 measured apparent activation energies, of silanes with silica's OH and of water with Al–CH₃, with zero-point terms added, r²SCAN+rVV10 was off by 0.27 eV on average (31% of their mean size), and too low in 2. On the same structures the error was 0.26 eV (30%) in HSE06-D3(BJ), 0.28 eV (33%) in rev-vdW-DF2, 0.48 eV (56%) in RPBE. Of 5 differences over 0.3 eV between those cases, r²SCAN+rVV10 had the right sign in 3, and was off by 0.45 eV (55%) on average. One reference was measured in supercritical CO₂, and one is our slope through two measured rates. No barrier of a metal precursor, or on a nitride, was checked. As a rough test of energies, one molecule's ligand exchanges in r²SCAN+rVV10 released this share of a whole cycle's measured heat, which includes the film's condensation: 72% for Al₂O₃. RPBE has no dispersion term, so can put a state that dispersion binds, as it does a large adsorbed molecule, far too high. The methods' agreement is therefore also counted without it."], "members": [{"member": "Zr(NMe₂)₄", "r²SCAN+rVV10": -0.67, "HSE06-D3(BJ)": -0.76, "rev-vdW-DF2": -0.48, "RPBE": 0.69, "ωB97M-V": -0.8}, {"member": "ZrCp(NMe₂)₃", "note": "Its own record lists a doubt.", "r²SCAN+rVV10": -0.53, "HSE06-D3(BJ)": -0.71, "rev-vdW-DF2": -0.37, "RPBE": 0.66, "ωB97M-V": -0.66}], "agreement": {"margin": 0.03, "all methods but RPBE": {"on_each_member's_sign": {"agree": 2, "disagree": 0}, "on_each_pair's_order": {"agree": 1, "disagree": 0}}, "all methods": {"on_each_member's_sign": {"agree": 0, "disagree": 2}, "on_each_pair's_order": {"agree": 0, "disagree": 0, "too_close_to_tell": 1}}, "HSE06-D3(BJ) against r²SCAN+rVV10": {"on_each_member's_sign": {"agree": 2, "disagree": 0}, "on_each_pair's_order": {"agree": 1, "disagree": 0}, "mean_difference": -0.135, "mean_absolute_difference_as_percent_of_the_mean_size": 22.5, "mean_absolute_difference_in_changes_between_members_as_percent_of_their_mean_size": 64.3}, "rev-vdW-DF2 against r²SCAN+rVV10": {"on_each_member's_sign": {"agree": 2, "disagree": 0}, "on_each_pair's_order": {"agree": 1, "disagree": 0}, "mean_difference": 0.175, "mean_absolute_difference_as_percent_of_the_mean_size": 29.2, "mean_absolute_difference_in_changes_between_members_as_percent_of_their_mean_size": 21.4}, "ωB97M-V against r²SCAN+rVV10": {"on_each_member's_sign": {"agree": 2, "disagree": 0}, "on_each_pair's_order": {"agree": 1, "disagree": 0}, "mean_difference": -0.13, "mean_absolute_difference_as_percent_of_the_mean_size": 21.7, "mean_absolute_difference_in_changes_between_members_as_percent_of_their_mean_size": 0.0}, "RPBE against r²SCAN+rVV10": {"on_each_member's_sign": {"agree": 0, "disagree": 2}, "on_each_pair's_order": {"agree": 0, "disagree": 0, "too_close_to_tell": 1}, "mean_difference": 1.27, "mean_absolute_difference_as_percent_of_the_mean_size": 212.5, "mean_absolute_difference_in_changes_between_members_as_percent_of_their_mean_size": 121.4}}}]}